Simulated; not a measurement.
{"formula": "ZrOsP", "space_group": "P-62m", "property": "orbital make-up of the electronic states", "method": {"name": "r²SCAN, with Löwdin's projections of the states", "program": "our DFT code", "known_error": "In our tests on 61 crystals, our DFT code and VASP agreed within 0.05 eV on a centre and 1 point on a share nine times in ten, but another choice of orbitals often changes a share by 10 to 60% of itself, and typically moves a centre by 0.1 eV, or by 0.3 for an early metal's d and 0.7 for a metal's p."}, "notes": ["Our DFT code projects the states on free atoms' orbitals, made orthogonal by Löwdin's method, and our own script averages over energy, so counts and shares are approximate.", "A shell's centre is the mean energy of the middle 80% of its filled states, over all its element's atoms, and its marks are the means around their 10% and 90% points. Its count includes its share of the bonds, so a formally empty shell has one too.", "Energies are from the Fermi level, and states are counted down to −12 eV, or −17 for Zr 4d and P 3p. A shell may have gaps between its marks, so its centre is a mean and needn't be a level. Weight in a distant band can pull a mark far out, and the centre too.", "Densities of states are of both spins, and are converged to about 5%, except beside narrow peaks and in dips. Those at the Fermi level are averaged over about 0.1 eV, so beside a steep edge they take in its tail.", "The rest of the states lies in shells that aren't named, such as most elements' outer s, or in no orbital, as between the atoms. Most metals' empty p shells aren't projected on, so their neighbours' counts and shares take in part of that weight.", "These states are calculated without spin–orbit coupling, which would split Os 5d.", "The remaining notes are on the crystal's structure and ground state.", "A real form can lie above another if it is made at high pressure or temperature. DFT can also misrank two forms, as r²SCAN puts rutile above anatase, and hcp Co above bcc."], "caution": "The crystal's structure or ground state is in some doubt; see the notes after the results.", "structure": {"cell": {"a": 6.423, "c": 3.864}, "sites": [["Zr", "3f", 0.4168, 0, 0], ["Os", "3g", 0.7535, 0, 0.5], ["P", "1a", 0, 0, 0], ["P", "2d", "1/3", "2/3", 0.5]], "relaxed_in": "r²SCAN", "starting_structure": "a calculated one from the Materials Project"}, "values": {"filled_shells": {"Zr 4d": {"electrons_per_atom": 3.2, "centre_eV": -3.26, "lower_mark_eV": -8.1, "upper_mark_eV": -0.6}, "Os 5d": {"electrons_per_atom": 7.0, "centre_eV": -3.1, "lower_mark_eV": -6.1, "upper_mark_eV": -1.0}, "P 3p": {"electrons_per_atom": 3.6, "centre_eV": -5.4, "lower_mark_eV": -7.3, "upper_mark_eV": -2.3}}, "states_at_the_fermi_level_per_eV_per_atom": 0.67, "mean_states_per_eV_per_atom_in_ranges_from_the_fermi_level": {"−1.5 to 0 eV": 0.52, "−0.3 to 0 eV": 0.57, "0 to 0.3 eV": 0.45, "0 to 1.5 eV": 0.52}, "shares_at_the_fermi_level_percent": {"Zr 4d": 43, "Os 5d": 39, "P 3p": 9, "the rest": 9}, "states_at_the_fermi_level_per_eV_per_atom_of_its_element": {"Zr 4d": 0.86, "Os 5d": 0.78, "P 3p": 0.19}}, "ground_state": {"method": "r²SCAN", "program": "our DFT code", "energy_above_hull_meV_per_atom": 26, "magnetic_order": "none"}, "notes_on_the_results": {"notes": ["Within 1.5 eV of the Fermi level the density of states, per eV and atom and averaged over about 0.1 eV, is highest (0.99) at +1.25 eV. It stays above half of that from +0.83 to +1.48 eV. Within 1.5 eV of the Fermi level it is lowest (0.14) at +0.45 eV.", "The remaining notes are on the crystal's structure and ground state.", "Another structure of this formula, one from the Materials Project in space group Pnma, lies 15 meV per atom below the crystal."]}, "run_times": {"this_property": ["Our DFT code, r²SCAN single point with density of states (9 atoms, 441 k-points, 2,448-point k-mesh for the density of states): 20 s on 16 vCPUs (AMD EPYC)."]}}